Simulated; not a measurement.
{"formula": "V2Pd8Zn", "space_group": "C2/m", "property": "magnetic ground state among collinear orders", "method": {"name": "r²SCAN", "program": "dft", "known_error": "On metals of V to Ni other than oxides and halides in our tests, it told rightly whether a magnet has a net moment or is an antiferromagnet in 82 of 96, made strong magnets' net moments 14% too large on average, and gave moments to 13 of 22 that have no magnetic order. Its competing phases and elements may have used any of our builds. Put on one zero, their energies agreed within 0.13 meV per atom in nine of ten, but about one magnetic run in fifty ended in another state."}, "notes": ["The moments are spins alone, and a site's is that within a sphere whose radius is about 0.4 of its atom's shortest bond.", "A label such as Pd1 counts that element's sites, in the structure's order.", "Plain r²SCAN's moments in the antiferromagnetic metals that we tested were about right where the measured ones are large, but 1 to 2 μB too high where those are about 2 μB or less. Plain r²SCAN also gives moments, small or large, to many metals that have no magnetic order."], "caution": "Some of these results are doubtful; see the notes after them.", "structure": {"cell": {"a": 13.846, "b": 3.926, "c": 6.105, "beta": 104.96}, "sites": [["V", "4i", 0.2749, 0, 0.3529], ["Pd", "4i", 0.0975, 0, 0.4605], ["Pd", "4i", 0.1797, 0, 0.9178], ["Pd", "4i", 0.3553, 0, 0.8001], ["Pd", "4i", 0.4556, 0, 0.2671], ["Zn", "2a", 0, 0, 0]], "relaxed_in": "r²SCAN", "starting_structure": "a calculated one from the Alexandria database"}, "values": {"magnetic_order": "antiferromagnetic", "kind_of_order_is_decided_in_this_method": true, "net_moment_μB_per_formula_unit": 0.0, "site_moments_μB": {"V": [1.54, -1.54], "Pd1": [0.04, -0.04]}, "list_of_orders": [{"order": "the ground state's order (spins opposed in none of the V–V pairs at 2.86 Å, all at 4.62 Å and none at 6.03 Å)", "energy_meV_per_magnetic_atom": -8.1}, {"order": "spins opposed in half of the V–V pairs at 2.86 Å, half at 4.62 Å and all at 6.03 Å", "energy_meV_per_magnetic_atom": -2.5}, {"order": "spins opposed in half of the V–V pairs at 2.86 Å, half at 4.62 Å and none at 6.03 Å", "energy_meV_per_magnetic_atom": -2.5}, {"order": "spins opposed in none of the V–V pairs at 2.86 Å, none at 4.62 Å and all at 6.03 Å", "energy_meV_per_magnetic_atom": -1.6}, {"order": "parallel spins", "energy_meV_per_magnetic_atom": 0}, {"order": "spins opposed in all of the V–V pairs at 2.86 Å, all at 4.62 Å and all at 6.03 Å", "energy_meV_per_magnetic_atom": 12.7}]}, "ground_state": {"method": "r²SCAN", "program": "dft", "energy_above_hull_meV_per_atom": 41}, "notes_on_the_results": {"notes": ["By their coarse meshes of k-points, the list's energies can be several meV off.", "Spins are parallel out to 3.93 Å, and opposed in all of the V–V pairs at 4.62 Å and in none at 6.03 Å. The spins form (001) layers 1.7 to 4.2 Å apart, two up and two down.", "This is the lowest state found from 13 collinear starts. The list's distances and energies, per V, are from rougher runs with fewer k-points, on the structure relaxed from parallel spins. With the full k-points, and relaxed only where that promised a gain, this state lies 5.8 meV per V below parallel spins. Relaxing this order promised next to no gain, so its structure is the one to which the parallel start relaxed. The list leaves out further states, from +0.8 up."]}}